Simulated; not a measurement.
{"material": "amorphous Ge₂₇S₅₀Te₂₃", "nominal_atomic_percent": {"Ge": 27.0, "S": 50.0, "Te": 23.0}, "how_its_cells_were_made": "A learned potential (a NEP) cooled 6 melts of about 100 atoms (starting temperature 1200 K) at 0.7 K/ps, under 0.3 GPa, and another, PET-MAD, annealed them. VASP, in r²SCAN+rVV10 without spin, then relaxed each glass's atoms and volume at 0 K. The melts were cooled under a load, which was chosen to bring six trial glasses near their measured densities. So fast a quench leaves more disorder than a real glass has, and the composition may really crystallise or unmix.", "cell": "Number 2 of 6. One cell's values scatter about the glass's.", "atoms_in_the_cell": {"Ge": 27, "S": 50, "Te": 23}, "structure": {"method": "A learned potential's quench, last relaxed in r²SCAN+rVV10 by our DFT code.", "cubic_cell_side_angstrom": 14.598, "positions_angstrom": {"Ge": [[13.07, 13.42, 4.83], [12.07, 11.17, 7.19], [4.56, 12.07, 5.81], [10.83, 10.59, 10.43], [1.9, 7.15, 2.38], [8.66, 9.1, 12.48], [12.25, 5.18, 11.64], [1.72, 12.61, 0.16], [6.63, 12.47, 3.12], [9.46, 12.35, 13.09], [2.27, 6.41, 12.7], [14.44, 0.39, 1.97], [5.68, 10.39, 7.9], [8.36, 8.43, 9.14], [9.72, 9.74, 1.15], [10.46, 11.23, 4.83], [7.46, 14.5, 0.47], [2.06, 7.66, 9.51], [2.43, 9.96, 13.65], [10.65, 5.37, 9.19], [4.28, 0.25, 13.71], [3.71, 14.54, 10.82], [12.22, 2.05, 3.92], [4.04, 9.56, 10.75], [2.9, 0.04, 7.96], [14.01, 4.86, 14.04], [0.38, 3.8, 2.65]], "S": [[10.82, 8.94, 11.92], [8.76, 14.45, 13.24], [10.5, 11.67, 0.35], [2.87, 1.33, 12.36], [2.23, 10.65, 1.17], [7.47, 7.81, 11.1], [11.8, 0.53, 5.51], [0.41, 14.02, 3.91], [2.05, 4.99, 3.34], [14.29, 13.46, 0.36], [12.69, 10.5, 9.22], [3.7, 10.33, 6.88], [12.36, 1.13, 1.89], [14.03, 3.14, 4.57], [10.31, 12.5, 6.69], [1.22, 1.38, 7.33], [6.79, 8.51, 7.54], [1.63, 4.74, 14.02], [4.61, 11.66, 3.62], [4.62, 0.98, 9.06], [5.1, 13.44, 12.19], [11.39, 8.3, 1.49], [4.52, 9.69, 12.94], [8.34, 8.39, 14.56], [13.3, 4.8, 1.52], [1.27, 2.03, 1.55], [9.06, 10.54, 9.1], [4.3, 7.58, 9.75], [10.68, 3.7, 7.71], [1.13, 8.21, 13.43], [13.91, 12.26, 6.55], [13.22, 3.37, 12.52], [1.3, 5.95, 10.73], [9.69, 7.04, 8.04], [1.6, 11.82, 12.69], [11.47, 9.49, 5.83], [5.49, 11.06, 9.99], [1.88, 9.79, 10.22], [7.77, 11.14, 12.38], [12.89, 6.61, 13.2], [2.27, 13.28, 9.63], [3.31, 13.98, 0.91], [12.81, 5.8, 9.57], [10.99, 12.54, 11.47], [6.58, 12.13, 6.78], [6.59, 12.48, 0.87], [5.9, 1.47, 0.1], [10.02, 5.03, 11.3], [3.37, 13.94, 5.88], [11.85, 12.2, 3.38]], "Te": [[5.18, 5.5, 0.79], [0.06, 8.56, 3.91], [9.08, 0.54, 9.26], [4.96, 2.75, 5.63], [7.09, 0.15, 4.27], [5.53, 8.03, 1.95], [3.88, 7.78, 4.1], [9.27, 7.0, 3.86], [7.27, 5.94, 5.43], [1.5, 4.77, 7.16], [0.42, 2.19, 9.47], [6.31, 4.09, 3.61], [13.41, 0.1, 10.22], [1.16, 7.47, 7.11], [4.22, 4.59, 7.47], [13.54, 9.39, 1.59], [11.61, 5.79, 4.64], [4.83, 6.03, 12.74], [8.27, 10.34, 3.59], [11.11, 1.49, 10.8], [8.46, 2.83, 7.71], [9.06, 0.46, 2.42], [10.18, 3.57, 3.78]]}}, "density": {"method": "The volume that VASP's r²SCAN+rVV10 gave after the learned potential's quench.", "known_error": "It was about 4% under the measured density in 32 chalcogenide glasses and films.", "g_per_cm3": 3.47}, "thermal_conductivity": {"method": "Calculated by the harmonic theory of Allen and Feldman, in r²SCAN+rVV10 without spin, by our plane-wave PAW DFT code. That relaxed the cell's atoms again at its volume, to 0.003 eV/Å, and found its force constants by perturbation theory, at 300 eV and Γ. They were interpolated to 4×4×4 wavevectors. The long-ranged forces of the Born charges are left out in this cell, where the filled and empty levels at that k-point, which may be a defect's, lie within 0.5 eV, and the levels there are smeared by 0.05 eV. A mode's diffusivity sums its couplings to the others by the heat flux, and we gave that sum's delta function a Gaussian's standard deviation of 0.51 meV, which is four spacings of the lower half of the modes. The modes have Bose–Einstein statistics, and the structure is frozen at every temperature. Anharmonicity, the long free paths of sound waves, any electrons' heat and a film's interfaces are left out.", "known_error": "It usually reads low, and it failed its check on changes. For about 35 chalcogenide glasses and films at room temperature, it gave a median of about 0.75 of the measured value, and 0.6 to 1.15 for eight in ten. Most bulk selenides read about 0.7, as did Ge₂Sb₂Te₅, the best-measured film, while one laboratory's films and two Te-rich glasses mostly read high. It followed the changes among bulk Ge–Ga–Se glasses, but among like tellurides it did worse than assuming none. Other temperatures are unchecked, and many such glasses soften or crystallise below 600 K.", "at_300_k_w_per_m_k": 0.146, "along_x_y_and_z_at_300_k_w_per_m_k": [0.127, 0.129, 0.182], "by_temperature_w_per_m_k": {"100 K": 0.123, "150 K": 0.134, "200 K": 0.14, "250 K": 0.144, "300 K": 0.146, "400 K": 0.148, "500 K": 0.149, "600 K": 0.15}}, "run_times": ["r²SCAN+rVV10 relaxation, perturbation theory and Allen–Feldman sums in our DFT code (100 atoms): 645 s on 16 vCPUs (AMD EPYC)."]}